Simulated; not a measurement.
{"formula": "C14H16NiO2P2Se4", "space_group": "P-1", "property": "refractive index and optical absorption", "method": {"name": "r²SCAN+rVV10 by independent particles, moved to HSE06's gap, without excitons, local fields, phonons or spin–orbit coupling", "program": "dft"}, "notes": ["The onsets rest on HSE06's gap, which is too narrow in such crystals, and leave out excitons, which lower a real edge and so take back much of that error, or reverse it. In our two tests, that gap lay 0.3 and 0.4 eV above the measured edge of absorption.", "Coordinates of k are in the reciprocal axes of the conventional cell."], "caution": "Some of these results are doubtful; see the notes after them.", "values": {"refractive_index_at_long_wavelengths": 1.92, "electronic_permittivity": 3.7, "refractive_index_at_589_nm": 1.98, "refractive_index_at_589_nm_by_polarisation": {"at 30° from a": 1.91, "at 27° from c": 1.94, "at 56° from b": 2.09}, "birefringence_at_long_wavelengths": 0.167, "birefringence_at_589_nm": 0.184, "abbe_number": 21, "onset_of_direct_absorption_at_1_per_μm_eV": 3.22, "onset_above_band_gap_eV": 0.31, "onset_of_direct_absorption_at_10_per_μm_eV": 4.02, "direct_absorption_at_589_nm_per_μm": 0, "efficiency_of_an_ideal_solar_cell_0.5_μm_thick_by_direct_absorption_percent": 1.5}, "structure": {"cell": {"a": 7.114, "b": 8.032, "c": 8.937, "alpha": 70.41, "beta": 72.2, "gamma": 86.44}, "sites": [["Ni", "1a", 0, 0, 0], ["H", "2i", 0.0166, 0.2507, 0.3249], ["H", "2i", 0.072, 0.4431, 0.1446], ["H", "2i", 0.1591, 0.6766, 0.7885], ["H", "2i", 0.128, -0.0048, 0.6635], ["H", "2i", 0.2969, 0.8944, 0.423], ["H", "2i", 0.3798, 0.5204, 0.3778], ["H", "2i", 0.4561, 0.5795, 0.8623], ["H", "2i", 0.4944, 0.8931, 0.8381], ["C", "2i", 0.0455, 0.6354, 0.7479], ["C", "2i", 0.2199, 0.087, 0.5477], ["C", "2i", 0.2433, 0.263, 0.5354], ["C", "2i", 0.3139, 0.0311, 0.4136], ["C", "2i", 0.3617, 0.3837, 0.388], ["C", "2i", 0.4308, 0.1514, 0.2661], ["C", "2i", 0.4539, 0.3268, 0.2533], ["P", "2i", 0.1222, 0.3244, 0.7158], ["O", "2i", 0.1346, 0.5345, 0.6385], ["Se", "2i", 0.1734, 0.7935, 0.156], ["Se", "2i", 0.2563, 0.2131, 0.9139]], "relaxed_in": "r²SCAN+rVV10", "starting_structure": "a measured one from the Crystallography Open Database"}, "ground_state": {"method": "r²SCAN+rVV10", "program": "dft", "energy_above_hull_meV_per_atom": 158, "magnetic_order": "none"}, "notes_on_the_results": {"notes": ["The shift to HSE06's gap, of 1.57 eV, is probably set by d or f levels. It would then be false for the other transitions, and this spectrum far from the real one.", "Every transition is moved up by 1.57 eV, which makes the least direct gap 3.02 eV, as in HSE06. The band gap in HSE06 is 2.91 eV, and without phonons nothing is absorbed between the two.", "The transition across r²SCAN+rVV10's least direct gap, at the zone-boundary point k = (0.5, 0, 0.5), is forbidden or nearly so: its Kane energy 2|p|²/m is under 0.01 eV. The first transition at that point whose mean Kane energy is 1 eV or more lies 2.22 eV higher.", "Some polarisation reaches 1 per μm at 3.10 eV, but from 3.41 to 3.78 eV none does, and only at 3.98 eV do they all. The first polarisation lies at 38° from a and the last at 31° from b, 89° apart. In between, the strongest absorption falls back to 0.00 per μm, at 3.68 eV.", "Up to 10 eV, the mean ε₂, smoothed by 0.1 eV, has peaks of 1.2 at 4.1 eV, 3.5 at 5.0 eV, 4.4 at 6.8 eV and 3.9 at 8.8 eV.", "Sunlight (AM1.5G) offers 2.4 mA/cm² above the band gap of 2.91 eV, of which a film 500 nm thick on a mirror, with no reflection at its front, absorbs 0.6 by direct transitions. With only the radiative loss of a perfect absorber with that gap, a film's efficiency would be 1.5%. That is as uncertain as the absorption near the edge.", "The shift exceeds the gap that it corrects, so the strength of the absorption near the edge is uncertain.", "A weaker band lies below the main absorption, and the onset at 1 per μm may be either's.", "If this gap lies between the filled and the empty d levels of Ni, HSE06 may overstate it, since in pyrite it sets such levels over 1 eV farther apart than GW does (Zhang and Jiang, 2021, Front. Chem. 9, 747972). The onsets would then be too high, and the index too low.", "The remaining notes are on the crystal's structure and ground state.", "In our tests on crystals of molecules, so narrow a gap in r²SCAN+rVV10 was typically 40 to 50% narrower than HSE06's."], "on_the_method": {"known_error": "In our test on pyrite, in which so large a shift was set by d levels, this method put the edge of absorption over 1 eV too high."}}, "run_times": {"this_property": ["HSE06 single point with band energies (39 atoms, 36 k-points, bands at 6 k-points): 38 s on 32 vCPUs (AMD EPYC).", "r²SCAN+rVV10 single point with independent-particle optics (39 atoms, 36 k-points, 197 bands, k·p interpolation between the k-points): 42 s on 16 vCPUs (AMD EPYC).", "r²SCAN+rVV10 single point with independent-particle optics (39 atoms, 36 k-points, 1 k-point for the optics, 54 empty bands): 25 s on 16 vCPUs (AMD EPYC).", "Together these used 38 vCPU-minutes."]}}